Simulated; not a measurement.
{"material": "amorphous Si₅₇Al₂₄Zr₁₀B₉ oxynitride with 16% N", "nominal_atomic_percent": {"Al": 8.89, "B": 3.33, "N": 10.07, "O": 52.88, "Si": 21.12, "Zr": 3.7}, "how_its_cells_were_made": "The learned potential PET-MAD-S 1.6 cooled 6 melts of about 99 atoms (starting temperature 3800 to 4400 K) at 100 to 120 K/ps, with its pressure corrected to DFT's, to 45% of their starting temperature, and then to 300 K in a few ps. VASP, in r²SCAN+rVV10 without spin, then relaxed each glass's atoms and volume at 0 K. Springs kept the hot anions from pairing. So fast a quench leaves more disorder than a real glass has, and the composition may really crystallise or unmix.", "cell": "Number 6 of 6. One cell's values scatter about the glass's.", "atoms_in_the_cell": {"Al": 9, "B": 3, "N": 10, "O": 51, "Si": 21, "Zr": 3}, "structure": {"method": "A learned potential's quench, last relaxed in r²SCAN+rVV10 by our DFT code.", "cubic_cell_side_angstrom": 10.673, "positions_angstrom": {"Al": [[3.07, 10.18, 1.27], [5.81, 0.71, 0.12], [8.97, 7.85, 8.6], [6.35, 2.94, 9.05], [8.78, 9.11, 3.36], [10.43, 5.5, 2.76], [6.42, 2.69, 5.39], [1.97, 4.54, 10.33], [7.79, 2.15, 2.51]], "B": [[8.77, 6.38, 4.62], [2.81, 8.1, 8.05], [5.74, 5.7, 1.4]], "N": [[5.68, 1.25, 4.51], [9.45, 4.64, 7.36], [10.03, 5.53, 4.67], [2.55, 3.23, 0.83], [1.73, 9.01, 1.2], [2.59, 9.09, 9.03], [7.7, 5.51, 5.13], [8.47, 2.8, 5.94], [6.36, 6.0, 2.71], [6.61, 6.32, 0.42]], "O": [[6.23, 4.63, 8.94], [9.0, 10.55, 1.35], [2.31, 8.61, 3.83], [8.69, 7.59, 4.18], [10.46, 2.12, 7.76], [4.14, 0.23, 7.74], [4.57, 2.78, 2.49], [10.47, 6.88, 8.79], [9.72, 0.19, 5.69], [3.98, 0.12, 10.52], [4.99, 6.8, 8.99], [10.14, 0.88, 9.98], [3.99, 0.14, 2.56], [0.67, 4.39, 9.18], [8.98, 1.55, 3.6], [0.33, 2.48, 5.14], [7.1, 3.43, 3.58], [2.17, 2.25, 3.36], [2.94, 5.75, 4.65], [3.08, 8.18, 6.73], [1.63, 6.14, 0.35], [1.09, 5.76, 6.8], [0.75, 6.95, 2.97], [0.65, 8.66, 5.82], [9.21, 8.7, 10.14], [9.02, 8.73, 7.13], [5.79, 2.42, 7.1], [9.04, 5.88, 1.82], [3.44, 4.54, 9.38], [10.47, 9.38, 3.15], [4.11, 5.31, 6.96], [1.98, 1.11, 9.06], [6.58, 10.6, 6.61], [2.3, 0.74, 5.51], [2.55, 6.82, 8.59], [6.17, 1.05, 9.07], [4.97, 9.37, 4.95], [2.9, 3.3, 5.66], [8.07, 2.68, 8.82], [6.37, 1.12, 1.89], [8.01, 8.32, 1.81], [4.65, 4.96, 1.16], [0.46, 4.03, 2.33], [7.6, 6.88, 8.64], [7.48, 9.94, 4.11], [5.3, 2.61, 10.65], [5.29, 4.29, 4.93], [0.54, 1.5, 1.55], [6.75, 9.88, 0.06], [8.7, 2.41, 1.05], [0.31, 10.23, 7.88]], "Si": [[5.66, 0.83, 7.57], [3.74, 4.68, 5.55], [0.14, 5.4, 8.07], [9.58, 1.67, 5.06], [10.23, 9.6, 6.58], [9.79, 1.24, 0.84], [4.23, 3.39, 1.01], [5.07, 1.31, 2.94], [6.43, 6.15, 9.39], [9.09, 3.0, 7.69], [6.56, 4.95, 4.0], [3.85, 5.76, 8.48], [9.01, 4.54, 5.72], [7.66, 6.66, 1.72], [3.15, 10.66, 9.03], [1.43, 2.8, 2.03], [6.24, 10.36, 5.0], [8.2, 9.4, 0.51], [1.92, 2.2, 4.95], [0.39, 0.95, 8.68], [1.09, 8.55, 2.71]], "Zr": [[1.27, 6.78, 5.15], [3.08, 9.61, 5.34], [1.26, 7.78, 10.18]]}}, "density": {"method": "The volume that VASP's r²SCAN+rVV10 gave after the learned potential's quench.", "known_error": "It was 4% from the measured density (root mean square) in 45 oxide glasses and dense films.", "g_per_cm3": 2.86}, "thermal_conductivity": {"method": "Calculated by the harmonic theory of Allen and Feldman, in r²SCAN+rVV10 without spin, by our plane-wave PAW DFT code. That relaxed the cell's atoms again at its volume, to 0.003 eV/Å, and found its force constants by perturbation theory, at 500 eV and Γ. They were interpolated to 4×4×4 wavevectors, with the long-ranged forces of the Born charges. A mode's diffusivity sums its couplings to the others by the heat flux, and we gave that sum's delta function a Gaussian's standard deviation of 1.6 meV, which is four spacings of the lower half of the modes. The modes have Bose–Einstein statistics, and the structure is frozen at every temperature. Anharmonicity, the long free paths of sound waves, any electrons' heat and a film's interfaces are left out.", "known_error": "It usually reads low, and it failed its check on films. For about 55 bulk oxide glasses at room temperature, it gave a median 0.8 of the measured value, and 0.65 to 1.1 for eight in ten. About a quarter of those were measured as diffusivities, which we multiplied by our own heat capacities. For 19 oxide and nitride films the median was 0.8 too, but that range was 0.5 to 1.6, and it predicted the changes between one laboratory's films no better than assuming none. In–Zn and In–Ga–Zn oxides read 0.45 to 0.75, and no oxide of Hf or Zr could be checked. Other temperatures are nearly unchecked, and the cold values can be much lower still, as Si₃N₄'s was at 100 K.", "cautions": ["Some of these results are doubtful; see the notes after them."], "at_300_k_w_per_m_k": 1.0, "along_x_y_and_z_at_300_k_w_per_m_k": [1.01, 0.954, 1.04], "by_temperature_w_per_m_k": {"100 K": 0.46, "150 K": 0.667, "200 K": 0.815, "250 K": 0.923, "300 K": 1.0, "400 K": 1.11, "500 K": 1.18, "600 K": 1.22}, "notes_on_the_results": {"cautions": ["In this cell, some interpolated modes away from Γ are imaginary, and are left out."]}}, "dielectric_response": {"method": "Perturbation theory in r²SCAN+rVV10 by our DFT code, on a shifted 2×2×2 mesh, with the ions' part from the harmonic modes at Γ. One soft mode can dominate that part in a cell.", "known_error": "These weren't themselves checked against measurements. In 356 oxide cells both constants were a median 2% above those of a method in VASP, whose static constant erred by about 25% against measured oxides. That one was 1.6 to 1.8 times too high for five of nine films with much La or Zr, and only 0.4 to 0.6 of the four highest measured constants, those of Nb₂O₅, SrTa₂O₆, LaLuO₃ and a bismuth borate.", "electronic_dielectric_constant": 2.8, "static_dielectric_constant": 7.41, "mean_born_charges_e": {"Al": 2.87, "B": 1.9, "N": -2.06, "O": -1.81, "Si": 3.28, "Zr": 4.29}}, "run_times": ["r²SCAN+rVV10 relaxation, perturbation theory with a field and Allen–Feldman sums in our DFT code (97 atoms): 357 s on 16 vCPUs (AMD EPYC)."]}